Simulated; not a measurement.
{"formula": "AcBrF2", "space_group": "Cmcm", "property": "Bader charges", "method": {"name": "r²SCAN, with Bader's analysis of the density", "program": "our DFT code", "known_error": "In our tests on over 100 crystals, our DFT code's and VASP's mean charges of an element differed by 0.01 e in the median, and by about 0.3 e at most, in perchlorates, where our DFT code's match a calculation with all the electrons."}, "notes": ["A Bader charge is not an oxidation state: in a salt it's usually smaller, and in an alloy it also counts how the atoms share the space.", "Our own script averages the atoms' charges, and gives any maximum of the density on a bond between two like atoms of a non-metal or metalloid to those atoms.", "The values leave out spin–orbit coupling.", "The remaining notes are on the crystal's structure and ground state.", "The gap of a halide in r²SCAN is typically 25 to 35% too narrow, by our tests."], "caution": "The crystal's structure or ground state is in some doubt; see the notes after the results.", "structure": {"cell": {"a": 4.229, "b": 11.354, "c": 7.356}, "sites": [["Ac", "4c", 0, 0.2238, 0.25], ["Br", "4c", 0, 0.9445, 0.25], ["F", "8f", 0, 0.3129, 0.5652]], "relaxed_in": "r²SCAN", "starting_structure": "a calculated one from the Alexandria database"}, "values": {"mean_charges_e": {"Ac": 2.42, "Br": -0.74, "F": -0.84}, "mean_basin_volumes_Å3": {"Ac": 21.6, "Br": 37.7, "F": 14.3}}, "ground_state": {"method": "r²SCAN", "program": "our DFT code", "energy_above_hull_meV_per_atom": 22, "magnetic_order": "none"}, "notes_on_the_results": {"notes": ["The remaining notes are on the crystal's structure and ground state.", "The crystal lies 22 meV per atom above another structure of this formula, one from our own calculations in space group R-3m."]}, "run_times": {"this_property": ["Our DFT code, r²SCAN single point with Bader charges (8 atoms, 240 k-points): 29 s on 4 vCPUs (Intel Xeon)."]}}